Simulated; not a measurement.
{"formula": "Hg3MnBr8", "space_group": "R-3m", "property": "magnetic ordering temperature, exchange couplings and magnons", "method": {"name": "r²SCAN+U+rVV10 (U = 1.7 eV on Mn) fit to collinear orders' energies, with a classical Monte Carlo", "program": "The DFT code and UppASD 6.0.2", "known_error": "On oxides and fluorides with a U it was mostly too low, and came within a quarter of the measured ordering temperature for 7 of 9 in our first test but only 1 of 11 in a second, where it gave 0.1 to 2 times the measured one, and it was far too high for a ferromagnetic iodide."}, "notes": ["The couplings are from the energies of collinear orders, with the relaxed crystal held. 6 runs were made, in cells of up to 24 atoms. The k-meshes have 15 to 18 points.", "The Curie–Weiss temperature is much rougher than an ordering temperature, and can have the wrong sign where couplings compete.", "A coupling's neighbours are the number of such pairs that an atom of its first site has, on average.", "With the same couplings, quantum spins S would have mean-field and Curie–Weiss temperatures (S + 1)/S times as large as these classical ones.", "With a U the couplings and magnons may still be too strong. Classical spins order too low, which can hide that in the temperature.", "The values leave out spin–orbit coupling.", "The remaining notes are on the crystal's structure and ground state.", "In our tests on five chlorides and bromides, the gap in r²SCAN with a U was up to 1.5 eV too narrow.", "r²SCAN+U+rVV10 can choose the wrong magnetic order, or give one to a crystal that really has none."], "values": {"neel_temperature_K": null, "mean_field_temperature_K": 2.0, "curie_weiss_temperature_K": -6.0, "model_keeps_the_order": true, "magnon_bandwidth_meV": null, "mean_spins_with_what_they_induce_μB": {"Mn": 5.0}, "chief_couplings": [{"pair": "Mn–Mn", "distance_Å": 7.78, "neighbours": 6, "spins": "67% opposed", "J_meV": -0.12}, {"pair": "Mn–Mn", "distance_Å": 7.99, "neighbours": 6, "spins": "67% opposed", "J_meV": -0.14}]}, "structure": {"cell": {"a": 7.995, "c": 18.806}, "sites": [["Hg", "9d", 0.5, 0, 0.5], ["Mn", "3b", 0, 0, 0.5], ["Br", "6c", 0, 0, 0.2512], ["Br", "18h", 0.1603, 0.8397, 0.5832]], "relaxed_in": "r²SCAN+U+rVV10 (U = 1.7 eV on Mn)", "starting_structure": "a calculated one from the Alexandria database"}, "ground_state": {"method": "r²SCAN+U+rVV10", "program": "dft", "energy_above_hull_meV_per_atom": 20, "magnetic_order": "antiferromagnetic"}, "notes_on_the_results": {"notes": ["They are fitted to E = −Σ J e·e over pairs of unit vectors, so a positive J favours parallel spins. There are 2 couplings, out to 8.0 Å, which take in those of longer bonds. The fit misses the energies by 0.00 meV per spin, where those energies span 1.0 meV per spin.", "All of one atom's couplings add up to: Mn +0.52 meV. In such a sum each counts as positive where it favours this order. In the model, parallel spins lie 1.0 meV per spin above this order, with the structure held.", "Cooled in UppASD, the model ends in a spiral or canted state, under 0.01 meV per spin below this order. That gain is only 0.9% of the cooled state's energy. In that state the Mn–Mn pairs at 7.99 Å that are parallel in this order have a mean cosine of +0.62, and the Mn–Mn pairs at 7.99 Å that are opposed in this order have a mean cosine of −0.90. That is so near to this order that it counts as the same.", "In a classical Monte Carlo (UppASD) it orders at 0.63 K, against 2.0 K in mean field. In one direction the order has next to no stiffness, so the Monte Carlo's figure depends much on the shape of the sample that was simulated, and isn't given as a value.", "Since this order isn't stable in the model, it has no magnons.", "The remaining notes are on the crystal's structure and ground state.", "The spins lie 7.8 Å or more apart and hardly couple, so they would be paramagnetic at all but the lowest temperatures."]}, "run_times": {"this_property": ["r²SCAN+U+rVV10 single point, 4 runs (24 atoms, spin-polarised): from 9 s (18 k-points) to 20 s (15 k-points) on 16 vCPUs (Intel Xeon), summing to 58 s.", "r²SCAN+U+rVV10 single point, 2 runs (24 atoms, 16 k-points, spin-polarised): 41 to 49 s each on 4 vCPUs (Intel Xeon).", "UppASD, classical Heisenberg Monte Carlo temperature scan with the model's ground state (2 spins and 12 couplings per cell, supercells of some thousands of spins): 22 s on 16 vCPUs (Intel Xeon).", "Together these used 27 vCPU-minutes."]}}